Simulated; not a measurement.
{"material": "Cu(001) on TiO₂(110) (rutile structure)", "family": "metal films on oxides and halides", "design": {"metal": "Cu(001)", "substrate": "TiO2(110)"}, "interface": "Cu(001) on TiO₂(110) (rutile structure)", "metal_structure": "fcc", "model": "A clean film on a clean face, at 0 K. It is strained to a common cell with at least six of its atoms to a layer, and never to a smaller one or a multiple of that, even where the two lattices match, so it usually meets the face at many different sites. The work of adhesion is the work to part them, or twice the metal's surface energy if that is less. The contact angle follows from it by the Young–Dupré equation.", "method": "r²SCAN+rVV10 with PAW, in the DFT code. The film was then moved to slabs of six and of seven layers, relaxed beforehand in the face's smallest cell. The work to part is the mean on those two, and the DFT structure and the distances are on seven layers. The ceramic's surface energy is the mean for slabs of six and of seven layers, which give 0.87 and 0.96 J/m², by r²SCAN+rVV10, with its own PAW datasets and a smooth cutoff centred on 540 eV. Those two had every atom free, 0.05 eV of smearing and a dipole correction. Each material's crystal, the ceramic's surface energy, the metal's and an insulator's band edges were calculated once beforehand, and aren't among this design's timed runs. The crystals and edges are from the DFT code, and a surface energy whose method isn't given above is from the DFT code.", "check_against_measurements": {"summary": "The work of adhesion was compared with published wetting, mostly read at second hand (Harding 1970, Ogino 1973, Li 1992, Gladkikh 2015, and others). Nearly all is of liquid drops, whose works were divided by 0.78, the median ratio of the liquids' measured tensions to the calculated surface energies. On 46 pairs, changes were 0.73 J/m² off, against 0.84 for predicting none, but changes of substrate alone were no better than predicting none, and Fe, Co and Ni on silica came out about 1 J/m² too low. So the least change is supported only for a change of metal. A single contact angle, fitted to all pairs, does better, at 0.60. Pairs that reacted in the laboratory were left out, though some are allowed here, such as Ti on MgO. The angle was not scored, and the height and the barrier are unchecked. Three pairs that were found later, on Y₂O₃ and BaTiO₃, were missed by 0.4 to 0.6 J/m², and leave those figures nearly as they are. Only 16 of the listed crystals were compared, so the rest are unchecked, as are films of Sb, Bi and compounds.", "properties": {"work of adhesion": {"bar": "missed, with an error in a change of 0.73 J/m² where at most 0.45 was allowed, and 73% of signs right where 80% were needed", "least_change_taken_as_resolved": "0.8 J/m²"}}, "failed": {"a work of adhesion's change between two substrates": "an error in a change of 0.68 J/m², against a bar of 0.45 and 0.60 for predicting no change"}}, "warnings": ["There is no Hubbard U, and no spin unless the metal is a magnet, so electrons that pass to the oxide's cations are poorly described."], "caution": "Some of these results are doubtful; see the notes after them.", "work_of_adhesion_J_per_m2": 1.12, "work_to_part_J_per_m2": 1.12, "work_to_part_before_sides_relax_J_per_m2": null, "work_to_part_by_PET_MAD_J_per_m2": null, "given_back_as_sides_relax_J_per_m2": null, "contact_angle_degrees": 116, "metal_surface_energy_J_per_m2": 2.02, "ceramic_surface_energy_mean_of_both_faces_J_per_m2": 0.91, "first_layer_above_highest_ceramic_atom_angstrom": 1.68, "first_layer_to_nearest_ceramic_atom": {"Cu–O": {"least_angstrom": 1.87, "mean_angstrom": 2.47, "film_atoms": 6, "film_atoms_near_the_least": 3, "near_means_within_angstrom": 0.35}, "Cu–Ti": {"least_angstrom": 3.33, "mean_angstrom": 3.4, "film_atoms": 6, "film_atoms_near_the_least": 6, "near_means_within_angstrom": 0.35}}, "in_the_top_angstrom_of_a_cell_of_the_bare_face": "1 O", "area_angstrom2": 38.3, "film_principal_strains": [0.0674, -0.0575], "angle_as_laid_between_film_shortest_in_plane_bond_and_face_shortest_repeat_degrees": 23.7, "k_mesh": [5, 4, 1], "electron_barrier_with_HSE06_edges_eV": null, "ceramic_HSE06_gap_on_its_mesh_eV": 3.39, "barrier_range_over_the_middle_atoms_eV": null, "barrier_definition": "The bulk's HSE06 conduction edge, lined up on the electrostatic potential at the slab's middle atoms, less the slab's r²SCAN+rVV10 Fermi level. The range is the span of those atoms' line-ups. That span is between single sites of a thin, relaxed slab, and isn't the mean's error. In 173 test designs the innermost atoms alone moved the mean by at most about 0.25 eV.", "bulk_HSE06_and_r2SCAN_edges_seconds_on_16_CPUs": 7, "structure_relaxed_by_PET_MAD": {"cell_angstrom": [[0.0, -5.904, 0.0], [6.482, -2.952, 0.0], [0.0, 0.0, 27.142]], "elements": ["O", "O", "Ti", "Ti", "Ti", "Ti", "O", "O", "O", "O", "O", "O", "O", "O", "Ti", "Ti", "Ti", "Ti", "O", "O", "O", "O", "O", "O", "O", "O", "Ti", "Ti", "Ti", "Ti", "O", "O", "O", "O", "O", "O", "Cu", "Cu", "Cu", "Cu", "Cu", "Cu", "Cu", "Cu", "Cu", "Cu", "Cu", "Cu", "Cu", "Cu", "Cu", "Cu", "Cu", "Cu", "Cu", "Cu", "Cu", "Cu", "Cu", "Cu"], "positions_angstrom": [[3.242, -5.894, 5.5], [3.242, -2.942, 5.5], [0.002, -2.95, 6.844], [0.002, -5.902, 6.844], [3.243, -4.412, 6.58], [3.243, -7.364, 6.58], [1.203, -4.42, 6.556], [1.203, -1.468, 6.556], [5.283, -4.42, 6.554], [5.283, -7.371, 6.554], [3.243, -5.902, 8.021], [3.243, -2.95, 8.021], [0.0, -2.95, 8.69], [0.0, -5.902, 8.69], [3.241, -5.904, 9.963], [3.241, -2.952, 9.963], [0.0, -1.476, 9.963], [0.0, -4.428, 9.963], [4.509, -4.428, 9.963], [4.509, -7.38, 9.963], [1.972, -4.428, 9.963], [1.972, -1.476, 9.963], [0.003, -2.955, 11.288], [-0.001, -5.902, 11.289], [3.233, -5.906, 12.021], [3.232, -2.956, 12.008], [-0.008, -2.953, 13.133], [-0.002, -5.91, 13.133], [3.232, -4.416, 13.294], [3.239, -7.382, 13.285], [1.227, -4.43, 13.425], [1.229, -1.474, 13.398], [5.242, -4.436, 13.395], [5.242, -7.382, 13.413], [3.234, -5.911, 14.597], [3.241, -2.954, 14.508], [3.224, -2.975, 16.387], [2.049, -6.237, 16.205], [0.986, -3.843, 16.3], [6.471, -4.449, 16.304], [5.46, -8.005, 16.308], [4.41, -5.606, 16.209], [2.688, -4.694, 18.063], [1.602, -2.188, 18.054], [0.541, 0.22, 18.061], [5.914, -6.171, 18.062], [4.853, -3.762, 18.055], [3.763, -1.251, 18.062], [3.226, -2.975, 19.862], [2.146, -6.419, 19.862], [1.066, -3.959, 19.862], [6.467, -4.451, 19.862], [5.387, -7.895, 19.862], [4.307, -5.435, 19.862], [2.686, -4.697, 21.642], [1.606, -2.237, 21.642], [0.526, 0.223, 21.642], [5.927, -6.173, 21.642], [4.847, -3.713, 21.642], [3.767, -1.253, 21.642]]}, "structure_relaxed_by_DFT": {"cell_angstrom": [[0.0, -5.904, 0.0], [6.482, -2.952, 0.0], [0.0, 0.0, 40.18]], "elements": ["O", "O", "Ti", "Ti", "Ti", "Ti", "O", "O", "O", "O", "O", "O", "O", "O", "Ti", "Ti", "Ti", "Ti", "O", "O", "O", "O", "O", "O", "O", "O", "Ti", "Ti", "Ti", "Ti", "O", "O", "O", "O", "O", "O", "O", "O", "Ti", "Ti", "Ti", "Ti", "O", "O", "O", "O", "O", "O", "O", "O", "Ti", "Ti", "Ti", "Ti", "O", "O", "O", "O", "O", "O", "O", "O", "Ti", "Ti", "Ti", "Ti", "O", "O", "O", "O", "O", "O", "O", "O", "Ti", "Ti", "Ti", "Ti", "O", "O", "O", "O", "O", "O", "Cu", "Cu", "Cu", "Cu", "Cu", "Cu", "Cu", "Cu", "Cu", "Cu", "Cu", "Cu", "Cu", "Cu", "Cu", "Cu", "Cu", "Cu", "Cu", "Cu", "Cu", "Cu", "Cu", "Cu"], "positions_angstrom": [[-3.215, -2.948, 5.517], [-3.215, 0.004, 5.517], [0.026, -2.948, 7.016], [0.026, 0.004, 7.016], [-3.215, -1.472, 6.578], [-3.215, 1.48, 6.578], [-5.236, -1.471, 6.678], [-5.236, 1.48, 6.678], [-1.195, -1.471, 6.677], [-1.195, 1.48, 6.677], [-3.215, -2.947, 8.066], [-3.215, 0.005, 8.066], [0.025, -2.945, 21.85], [0.025, 0.004, 21.85], [-3.215, -2.946, 23.098], [-3.216, 0.005, 23.086], [0.026, -1.471, 23.03], [0.025, 1.481, 23.028], [-1.93, -1.471, 23.13], [-1.931, 1.481, 23.128], [-4.5, -1.472, 23.126], [-4.5, 1.482, 23.13], [0.027, -2.95, 24.421], [0.024, 0.008, 24.422], [-3.215, -2.945, 25.101], [-3.219, 0.002, 25.089], [0.022, -2.948, 26.224], [0.026, 0.004, 26.225], [-3.215, -1.47, 26.396], [-3.218, 1.468, 26.382], [-5.222, -1.47, 26.54], [-5.22, 1.484, 26.511], [-1.212, -1.478, 26.517], [-1.213, 1.479, 26.532], [-3.225, -2.952, 27.675], [-3.21, 0.006, 27.585], [3.267, -2.947, 18.6], [3.266, 0.005, 18.6], [0.026, -2.947, 19.806], [0.025, 0.005, 19.806], [3.267, -1.475, 19.828], [3.267, 1.473, 19.829], [1.288, -1.471, 19.872], [1.288, 1.481, 19.873], [-1.236, -1.471, 19.871], [-1.236, 1.481, 19.872], [3.266, -2.946, 21.151], [3.267, 0.006, 21.152], [6.508, -2.947, 15.338], [6.508, 0.005, 15.338], [3.267, -2.947, 16.521], [3.267, 0.005, 16.519], [6.508, -1.471, 16.614], [6.508, 1.481, 16.614], [4.542, -1.471, 16.609], [4.542, 1.481, 16.609], [1.992, -1.471, 16.609], [1.992, 1.481, 16.609], [6.508, -2.947, 17.887], [6.508, 0.005, 17.887], [9.748, -2.947, 12.071], [9.748, 0.004, 12.071], [6.508, -2.947, 13.422], [6.507, 0.005, 13.422], [9.748, -1.474, 13.258], [9.748, 1.477, 13.258], [7.769, -1.471, 13.347], [7.769, 1.481, 13.347], [5.247, -1.471, 13.347], [5.247, 1.481, 13.347], [9.749, -2.946, 14.625], [9.749, 0.005, 14.625], [12.989, -2.947, 8.809], [12.989, 0.004, 8.809], [9.748, -2.948, 9.892], [9.748, 0.004, 9.892], [12.988, -1.472, 10.198], [12.988, 1.48, 10.198], [11.034, -1.471, 10.062], [11.034, 1.48, 10.062], [8.463, -1.471, 10.062], [8.463, 1.48, 10.062], [12.989, -2.947, 11.372], [12.989, 0.004, 11.372], [3.217, -2.968, 29.455], [2.056, -6.238, 29.28], [0.99, -3.861, 29.371], [6.477, -4.451, 29.379], [5.456, -7.999, 29.372], [4.409, -5.604, 29.293], [2.693, -4.701, 31.111], [1.604, -2.201, 31.113], [0.541, 0.216, 31.113], [5.914, -6.168, 31.117], [4.849, -3.751, 31.11], [3.759, -1.246, 31.112], [3.225, -2.976, 32.897], [2.145, -6.42, 32.897], [1.065, -3.96, 32.897], [6.466, -4.452, 32.897], [5.386, -7.896, 32.897], [4.306, -5.436, 32.897], [2.685, -4.698, 34.678], [1.605, -2.238, 34.678], [0.525, 0.222, 34.678], [5.926, -6.174, 34.678], [4.846, -3.714, 34.678], [3.766, -1.254, 34.678]]}, "notes_on_the_results": {"warnings": ["The energies of rutile's (110) slabs swing between odd and even numbers of layers. The work to part is 1.06 J/m² on six layers and 1.17 on seven, and thicker slabs weren't tried under this film."], "why_null": "work_to_part_before_sides_relax_J_per_m2, work_to_part_by_PET_MAD_J_per_m2 and given_back_as_sides_relax_J_per_m2 weren't calculated for the slabs that give the work to part. Values of electron_barrier_with_HSE06_edges_eV and barrier_range_over_the_middle_atoms_eV that aren't known to be sound are left out."}, "run_times": ["search of a film's placings with PET-MAD (60 atoms): 45 s on 16 vCPUs (AMD EPYC).", "r²SCAN+rVV10 relaxation of a slab, 5 runs (24 to 60 atoms): 26 to 128 s each on 16 vCPUs (AMD EPYC, Intel Xeon).", "r²SCAN+rVV10 relaxation of a joined cell, 2 runs (96 to 108 atoms): 294 to 356 s each on 16 vCPUs (AMD EPYC).", "r²SCAN+rVV10 relaxation of a bare slab, 4 runs (72 to 84 atoms): 134 to 1,217 s each on 16 vCPUs (Intel Xeon).", "r²SCAN+rVV10 relaxation of a bare film in the DFT code, 4 runs (24 atoms): 30 to 213 s each on 16 vCPUs (AMD EPYC, Intel Xeon)."]}